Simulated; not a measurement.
{"series": "Mo(C6H6)2* → Mo(cyclo[CCHCHCHCHCH])(C6H6)* + H* (C6H6 is benzene, C6H6) on Mo(110)", "what_changes": "the layer that covers the face", "about": "These values are gathered from the members' own records, and the series may have further members that aren't given here. A pair of members is compared in the methods that have both. The methods disagree on it if two put it in opposite orders, each by more than any stated margin, and it's otherwise too close to tell if one is within that margin. Signs are counted likewise. A percentage is null where the mean size is within the margin. Agreement between methods doesn't show that they're right.", "quantities": [{"quantity": "the top above the free molecule, in eV", "methods_and_checks": ["Plane-wave PAW DFT. rev-vdW-DF2 made the structures and vibrations, from starts that learned potentials proposed, and r²SCAN+rVV10, optB88-vdW and RPBE are single points on those structures. optB88-vdW is close kin to rev-vdW-DF2, so their agreement shows little. RPBE has no dispersion, so it binds large fragments too weakly, to the slab and to each other. A star marks what is adsorbed. Energies are electronic, with no zero-point energy unless they say so. PET-MAD ran with D3 dispersion. A covered cell keeps its whole layer, and no barrier to getting through that is counted. Against 15 barriers of small molecules on Ru, Rh, Ir and NiAl, derived from measurements (three are those of functionals that match molecular beams, one of them RPBE), the mean absolute error was 0.41 eV (46% of the mean size) in rev-vdW-DF2, 0.50 (55%) in r²SCAN+rVV10, 0.35 (39%) in optB88-vdW and 0.16 (18%) in RPBE. On average rev-vdW-DF2 put the 7 from the gas 0.56 eV (77%) too low, the 5 splittings on the surface 0.29 eV (31%) too low and the 3 recombinations 0.28 eV (22%) too high. In rev-vdW-DF2, 29 differences between them of over 0.2 eV (0.87 on average) were 58% off, and 86% had the right sign. So rev-vdW-DF2 missed our pass mark (0.2 eV and 25%, with differences under 50% off and 85% right in sign). RPBE met it. Trends between faces are barely tested. No measured case had a halogen, a precursor or a large ligand, or was on Mo or a silicide. That check is of clean faces. Among spectators only two values were checked, water's binding among O on Ru and CO's barrier to burning among O on Rh (with 0.44 of a layer, against the measured 0.5), and the mean absolute error was 0.18 eV (20% of the mean size) in rev-vdW-DF2, 0.33 (37%) in r²SCAN+rVV10, 0.18 (21%) in optB88-vdW and 0.27 (30%) in RPBE. These are too few for a pass."], "members": [{"member": "none", "rev-vdW-DF2": -1.34, "r²SCAN+rVV10": -1.53, "optB88-vdW": -1.17, "RPBE": 0.57}, {"member": "C6H6*, 2 in the cell, or 1.1 a nm² (C6H6 is benzene, C6H6)", "note": "Its own record lists doubts.", "rev-vdW-DF2": -0.97, "r²SCAN+rVV10": -1.18, "optB88-vdW": -0.79, "RPBE": 1.07}, {"member": "C6H6*, 3 in the cell, or 1.7 a nm² (C6H6 is benzene, C6H6)", "note": "Its own record lists doubts.", "rev-vdW-DF2": -0.8, "r²SCAN+rVV10": -1.0, "optB88-vdW": -0.64, "RPBE": 1.54}, {"member": "H*, 8 in the cell, or 4.6 a nm²", "note": "Its own record lists doubts.", "rev-vdW-DF2": -1.18, "r²SCAN+rVV10": -1.41, "optB88-vdW": -0.96, "RPBE": 0.74}, {"member": "NH*, 8 in the cell, or 4.6 a nm²", "note": "Its own record lists doubts.", "rev-vdW-DF2": -0.55, "r²SCAN+rVV10": -0.71, "optB88-vdW": -0.36, "RPBE": 1.46}, {"member": "O*, 8 in the cell, or 4.6 a nm²", "note": "Its own record lists doubts.", "rev-vdW-DF2": -1.13, "r²SCAN+rVV10": -1.33, "optB88-vdW": -0.97, "RPBE": 0.86}, {"member": "NH*, 16 in the cell, or 9.1 a nm²", "note": "Its own record lists doubts. ", "r²SCAN+rVV10": -0.65, "optB88-vdW": -0.33, "RPBE": 1.78}, {"member": "H*, 20 in the cell, or 11.4 a nm²", "note": "Its own record lists doubts.", "rev-vdW-DF2": -0.9, "r²SCAN+rVV10": -1.09, "optB88-vdW": -0.82, "RPBE": 0.83}, {"member": "O*, 20 in the cell, or 11.4 a nm²", "note": "Its own record lists doubts. ", "rev-vdW-DF2": -0.55, "r²SCAN+rVV10": -0.86, "optB88-vdW": -0.65, "RPBE": 1.28}]}]}